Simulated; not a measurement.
{"formula": "MnRuRhSb", "space_group": "F-43m", "property": "magnetic moments under pressure", "method": {"name": "r²SCAN, from cells of slightly less and more volume with the shape and atoms relaxed, at 0 K", "program": "dft", "known_error": "In our tests of r²SCAN on three strongly magnetic metals, the net moment's fall with pressure was within 12% of the measured one in two of them, but three times too small in YFe₂, and in 29 crystals whose d ln m/d ln V was 1 or more, another meta-GGA found no magnetic order in half, and typically differed by a factor of two in the rest."}, "notes": ["The values leave out spin–orbit coupling.", "The remaining notes are on the crystal's structure and ground state.", "r²SCAN can give a metal moments that are too large, or that the real one lacks, and can choose the wrong order."], "values": {"log_moment_slope_with_log_volume": 0.18, "hydrostatic_bulk_modulus_GPa": 199}, "structure": {"cell": {"a": 6.238}, "sites": [["Mn", "4a", 0, 0, 0], ["Ru", "4c", 0.25, 0.25, 0.25], ["Rh", "4d", 0.75, 0.75, 0.75], ["Sb", "4b", 0.5, 0.5, 0.5]], "relaxed_in": "r²SCAN", "starting_structure": "a calculated one from the Alexandria database"}, "ground_state": {"method": "r²SCAN", "program": "dft", "energy_above_hull_meV_per_atom": 16, "magnetic_order": "ferromagnetic"}, "notes_on_the_results": {"notes": ["With 2% less and more volume (steps of 0.02 in ln V), and the shape and atoms relaxed, in the same magnetic order, the pressure changes by +4.18 and −3.77 GPa, which is a bulk modulus of 199 GPa.", "The integral of the spin density's size, which is 1.32 μB per atom, changes by −0.36% when squeezed and by +0.37% when stretched, so d ln m/d ln V is 0.18. The net moment changes by −0.005 and +0.005 μB per formula unit."]}, "run_times": {"this_property": ["r²SCAN relaxation in a fixed cell, 3 runs (4 atoms, 15×15×15 k-mesh, spin-polarised, 1 step): 10 to 12 s each on 16 vCPUs (AMD EPYC), summing to 33 s."]}}